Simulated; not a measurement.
{"formula": "Tl4NpO5", "space_group": "I4/m", "property": "Bader charges", "method": {"name": "r²SCAN+U (U = 1 eV on Np), with Bader's analysis of the density", "program": "our DFT code", "known_error": "In our tests on over 100 crystals, our DFT code's and VASP's mean charges of an element differed by 0.01 e in the median, and by about 0.3 e at most, in perchlorates, where our DFT code's match a calculation with all the electrons."}, "notes": ["Sites are numbered by element in the order of the structure's list, and are given only where an element's atoms differ by 0.05 e or more.", "A Bader charge is not an oxidation state: in a salt it's usually smaller, and in an alloy it also counts how the atoms share the space.", "Our own script averages the atoms' charges, and gives any maximum of the density on a bond between two like atoms of a non-metal or metalloid to those atoms.", "The values leave out spin–orbit coupling.", "The remaining notes are on the crystal's structure and ground state.", "The ground state's moments on neptunium are the spins alone, without the orbital moments that spin–orbit coupling brings. The real moments on neptunium, and their order, may be quite different, or they may vanish.", "With spin–orbit coupling a gap in r²SCAN+U is usually too narrow, so it needn't be nearer the real one than the gap without.", "r²SCAN+U can choose the wrong magnetic order, or give one to a crystal that really has none."], "structure": {"cell": {"a": 9.418, "c": 4.381}, "sites": [["Tl", "8h", 0.1977, 0.4102, 0], ["Np", "2a", 0, 0, 0], ["O", "2b", 0, 0, 0.5], ["O", "8h", 0.1446, 0.8405, 0]], "relaxed_in": "r²SCAN+U (U = 1 eV on Np)", "starting_structure": "a calculated one, made by putting other elements into a structure from the Materials Project or the Crystallography Open Database and relaxing it with the learned potential PET-OMat"}, "values": {"mean_charges_e": {"Tl": 0.7, "Np": 2.79, "O": -1.12}, "charges_of_unlike_sites_e": {"O1": -1.18, "O2": -1.11}, "mean_basin_volumes_Å3": {"Tl": 27.6, "Np": 13.8, "O": 14.0}}, "ground_state": {"method": "r²SCAN+U", "program": "our DFT code", "energy_above_hull_meV_per_atom": 0, "magnetic_order": "antiferromagnetic"}, "run_times": {"this_property": ["Our DFT code, r²SCAN+U single point with Bader charges (20 atoms, 96 k-points, spin-polarised): 38 s on 16 vCPUs (AMD EPYC)."]}}